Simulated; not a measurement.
{"formula": "PtAs2", "space_group": "Pa-3", "property": "orbital make-up of the electronic states", "method": {"name": "r²SCAN, with Löwdin's projections of the states", "program": "our DFT code", "known_error": "In our tests on 61 crystals, our DFT code and VASP agreed within 0.05 eV on a centre and 1 point on a share nine times in ten, but another choice of orbitals often changes a share by 10 to 60% of itself, and typically moves a centre by 0.1 eV, or by 0.3 for an early metal's d and 0.7 for a metal's p."}, "notes": ["Our DFT code projects the states on free atoms' orbitals, made orthogonal by Löwdin's method, and our own script averages over energy, so counts and shares are approximate.", "A shell's centre is the mean energy of the middle 80% of its filled states, over all its element's atoms, and its marks are the means around their 10% and 90% points. Its count includes its share of the bonds, so a formally empty shell has one too.", "Energies are from the valence-band top, and states are counted down to −12 eV, or −17 for As 4s and As 4p. A shell may have gaps between its marks, so its centre is a mean and needn't be a level. Weight in a distant band can pull a mark far out, and the centre too.", "The shares of the highest filled and the lowest empty state are means over any states that are degenerate with them. Those within 0.3 eV can differ, since a flatter band nearby can outweigh that state.", "The rest of the states lies in shells that aren't named, such as most elements' outer s, or in no orbital, as between the atoms. Most metals' empty p shells aren't projected on, so their neighbours' counts and shares take in part of that weight.", "These states are calculated without spin–orbit coupling, which would split Pt 5d."], "caution": "The crystal's structure or ground state is in some doubt; see the notes after the results.", "structure": {"cell": {"a": 6.009}, "sites": [["Pt", "4a", 0, 0, 0], ["As", "8c", 0.384, 0.384, 0.384]], "relaxed_in": "r²SCAN", "starting_structure": "a measured one from the Crystallography Open Database"}, "values": {"filled_shells": {"Pt 5d": {"electrons_per_atom": 8.7, "centre_eV": -4.2, "lower_mark_eV": -6.2, "upper_mark_eV": -2.5}, "As 4s": {"electrons_per_atom": 1.7, "centre_eV": -11.2, "lower_mark_eV": -13.4, "upper_mark_eV": -5.2}, "As 4p": {"electrons_per_atom": 3.4, "centre_eV": -3.76, "lower_mark_eV": -7.7, "upper_mark_eV": -0.9}}, "shares_within_0.3_eV_of_the_valence_band_top_percent": {"As 4p": 85, "Pt 5d": 6, "As 4s": 2, "the rest": 6}, "shares_within_0.3_eV_of_the_conduction_band_bottom_percent": {"Pt 5d": 44, "As 4s": 29, "As 4p": 23, "the rest": 4}, "shares_of_the_highest_filled_state_percent": {"As 4p": 89, "Pt 5d": 4, "As 4s": 1, "the rest": 6}, "shares_of_the_lowest_empty_state_percent": {"Pt 5d": 50, "As 4s": 31, "As 4p": 15, "the rest": 4}}, "ground_state": {"method": "r²SCAN", "program": "our DFT code", "energy_above_hull_meV_per_atom": 0, "magnetic_order": "none"}, "notes_on_the_results": {"notes": ["The remaining notes are on the crystal's structure and ground state.", "In r²SCAN, a gap as narrow as this crystal's is often half the real one, or less."]}, "run_times": {"this_property": ["Our DFT code, r²SCAN single point with density of states (12 atoms, 5×5×5 k-mesh, 9×9×9 k-mesh for the density of states): 10 s on 16 vCPUs (AMD EPYC)."]}}